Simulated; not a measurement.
{"formula": "LiNiPdF6", "space_group": "P4_2nm", "property": "magnetic ground state among collinear orders", "method": {"name": "r²SCAN+U (U = 2.4 eV on Ni)", "program": "dft", "known_error": "On oxides and halides with a U in our tests, it told rightly whether a magnet has a net moment or is an antiferromagnet in 158 of 184, missed measured ordered moments by 0.3 μB on average, and gave an order to 10 of 11 that really have none. Its competing phases and elements may have used any of our builds. Put on one zero, their energies agreed within 0.13 meV per atom in nine of ten, but about one magnetic run in fifty ended in another state."}, "notes": ["The moments are spins alone, and a site's is that within a sphere whose radius is about 0.4 of its atom's shortest bond.", "A label such as F1 counts that element's sites, in the structure's order."], "caution": "Some of these results are doubtful; see the notes after them.", "values": {"magnetic_order": "antiferromagnetic", "kind_of_order_is_decided_in_this_method": true, "net_moment_μB_per_formula_unit": 0.0, "site_moments_μB": {"Ni": [1.72, -1.72], "Pd": [0.63, -0.63], "F1": [0.08, -0.08, 0.02, -0.02], "F2": [0.08, -0.08, 0.03, -0.03], "F3": 0.0}, "list_of_orders": [{"order": "spins opposed in all of the Ni–Pd pairs at 3.15 Å, half at 3.63 Å, all of the Ni–Ni pairs at 4.60 Å and none of the Ni–Pd pairs at 6.35 Å", "energy_meV_per_magnetic_atom": -12.8}, {"order": "spins opposed in none of the Ni–Pd pairs at 3.15 Å, half at 3.63 Å, all of the Ni–Ni pairs at 4.60 Å and all of the Ni–Pd pairs at 6.35 Å", "energy_meV_per_magnetic_atom": -10.2}, {"order": "parallel spins on Ni with Pd opposed", "energy_meV_per_magnetic_atom": -9.3}, {"order": "the ground state's order (spins opposed in all of the Ni–Pd pairs at 3.15 Å, half at 3.63 Å, half of the Ni–Ni pairs at 4.60 Å and none of the Ni–Pd pairs at 6.35 Å)", "energy_meV_per_magnetic_atom": -7.0}, {"order": "parallel spins", "energy_meV_per_magnetic_atom": 0}]}, "structure": {"cell": {"a": 4.635, "c": 9.433}, "sites": [["Li", "2a", 0, 0, 0], ["Ni", "2a", 0, 0, 0.3357], ["Pd", "2a", 0, 0, 0.6695], ["F", "4c", 0.1975, 0.1975, 0.4981], ["F", "4c", 0.1999, 0.1999, 0.8381], ["F", "4c", 0.1983, 0.1983, 0.1704]], "relaxed_in": "r²SCAN+U (U = 2.4 eV on Ni)", "starting_structure": "a calculated one from the Alexandria database"}, "ground_state": {"method": "r²SCAN+U", "program": "dft", "energy_above_hull_meV_per_atom": 23}, "notes_on_the_results": {"notes": ["By their coarse meshes of k-points, the list's energies can be several meV off.", "Spins are opposed in all of the Ni–Pd pairs at 3.15 Å and in half at 3.63 Å. The spins form (101) layers 1.4 to 2.8 Å apart, two up and two down.", "This is the lowest state found from 15 collinear starts. The list's distances and energies, per Ni or Pd atom, are from rougher runs with fewer k-points, on the structure to which parallel spins first relaxed. With the two compared states relaxed and with the full k-points, this state lies 11.9 meV per Ni or Pd atom below parallel spins. The order that is lowest in the list was relaxed too, and ended clearly higher. The list leaves out further states, from −7.1 up.", "Parallel spins gain 13.5 meV per Ni or Pd atom by a distortion that changes the crystal's symmetry, to which an opposed order led, and the comparison allows for that.", "In its magnetic order, a distortion strains the crystal by up to 1.8% and shifts atoms by up to 0.10 Å, which is averaged out in the structure that is given. Before that averaging, Pd has 6 F at 1.97 to 2.17 Å; Ni has 6 F at 1.94 to 2.05 Å.", "The crystal has moments on Pd, which has no U, and in our tests on such compounds the gap in r²SCAN+U was typically a third of HSE06's."]}}